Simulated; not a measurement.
{"formula": "CuRuO(AsO4)", "space_group": "P-1", "property": "a calculation that gave no result", "of": {"calculation": "a fit to the energies of spin orders", "settings": {"transition": "Curie"}}, "method": {"name": "a fit to the energies of spin orders, for the crystal as relaxed in r²SCAN", "program": "The DFT code for the ground state"}, "notes": ["The remaining notes are on the crystal's structure and ground state.", "r²SCAN binds monovalent Cu in oxides too weakly against divalent Cu and the metal, by about 0.1 eV for each Cu atom in our test against measurement. So it makes Cu₂O unstable against CuO and Cu, though the real one is stable.", "r²SCAN can choose the wrong magnetic order, or give one to a crystal that really has none."], "caution": "Some of these results are doubtful; see the notes after them.", "structure": {"cell": {"a": 5.195, "b": 5.439, "c": 7.143, "alpha": 104.19, "beta": 101.62, "gamma": 107.4}, "sites": [["Cu", "2i", 0.3447, 0.7362, 0.2721], ["Ru", "1a", 0, 0, 0], ["Ru", "1b", 0, 0, 0.5], ["As", "2i", 0.3108, 0.6695, 0.7647], ["O", "2i", 0.0055, 0.6281, 0.8313], ["O", "2i", 0.098, 0.9292, 0.2497], ["O", "2i", 0.3247, 0.8761, 0.6168], ["O", "2i", 0.326, 0.3715, 0.626], ["O", "2i", 0.4134, 0.2158, 0.026]], "relaxed_in": "r²SCAN", "starting_structure": "a calculated one from the Alexandria database"}, "ground_state": {"method": "r²SCAN", "program": "dft", "energy_above_hull_meV_per_atom": 52, "magnetic_order": "ferrimagnetic"}, "notes_on_the_results": {"notes": ["Those differ slightly, which adds to the error of any difference between the runs, and can by itself fail a check.", "The calculation in r²SCAN gave no ordering temperature. The couplings were to be fitted to the energies of collinear orders. 13 runs were made, in cells of up to 32 atoms, of which 12 are left out, for moments that changed their sizes or directions. The k-meshes have 120 points. That leaves too few to fix the couplings, so there are no values. Spins that turn over or change size with their order don't follow a Heisenberg model.", "The remaining notes are on the crystal's structure and ground state.", "The crystal's relaxation moved far from the starting structure.", "The crystal's relaxation began in space group C2/c with 16 atoms in the primitive cell, and didn't keep that symmetry.", "Its opposed Cu and Ru moments are equal, as in an antiferromagnet, and it counts as ferrimagnetic only because no symmetry relates their sites.", "Against the structure on which the magnetic orders were first compared, the lowest one's relaxation strains the crystal by up to 2.6% and shifts atoms by up to 0.48 Å.", "Without a U, the gap in r²SCAN of a compound with moments on an open d shell can be several times too narrow.", "The ground state leaves out spin–orbit coupling, which is strong on Ru, and can change or remove the moments, and with them the order and any gap."]}, "run_times": {"this_calculation": ["r²SCAN single point, 12 runs (spin-polarised): from 24 s (16 atoms, 120 k-points) to 47 s (32 atoms, 64 k-points) on 16 vCPUs (AMD EPYC), summing to 7.0 min.", "r²SCAN single point (32 atoms, 60 k-points, spin-polarised): 2.4 min on 16 vCPUs (AMD EPYC).", "Together these used 2.5 vCPU-hours."]}}